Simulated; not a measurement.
{"formula": "Ba2CuWO6", "space_group": "C2/m", "property": "refractive index and optical absorption", "method": {"name": "r²SCAN by independent particles, moved to HSE06's gap, without excitons, local fields, phonons or spin–orbit coupling", "program": "dft", "known_error": "We have no test on magnets, and in our tests on 54 other crystals with direct gaps over 1.2 eV, it missed the refractive index measured below the gap by 3% on average."}, "notes": ["The onsets share the error of HSE06's gap. In our tests on nine magnetic oxides of copper, HSE06's gap was always wider than the measured one, by 1.4 eV on average.", "Coordinates of k are in the reciprocal axes of the conventional cell.", "The remaining notes are on the crystal's structure and ground state.", "r²SCAN can choose the wrong magnetic order, or give one to a crystal that really has none."], "caution": "Some of these results are doubtful; see the notes after them.", "values": {"refractive_index_at_long_wavelengths": 2.09, "electronic_permittivity": 4.37, "refractive_index_at_589_nm": 2.15, "refractive_index_at_589_nm_by_polarisation": {"nearly perpendicular to the bc plane": 2.08, "along b": 2.16, "at 7° from c": 2.21}, "birefringence_at_long_wavelengths": 0.109, "birefringence_at_589_nm": 0.137, "abbe_number": 24, "onset_of_direct_absorption_at_1_per_μm_eV": 3.56, "onset_above_band_gap_eV": 0.03, "onset_of_direct_absorption_at_10_per_μm_eV": 4.09, "direct_absorption_at_589_nm_per_μm": 0, "efficiency_of_an_ideal_solar_cell_0.5_μm_thick_by_direct_absorption_percent": 0.7}, "structure": {"cell": {"a": 10.242, "b": 5.695, "c": 10.022, "beta": 107.91}, "sites": [["Ba", "4i", 0.1296, 0, 0.3791], ["Ba", "4i", 0.2829, 0, 0.8502], ["Cu", "4i", 0.4046, 0, 0.2156], ["W", "2a", 0, 0, 0], ["W", "2d", 0, 0.5, 0.5], ["O", "4i", 0.1825, 0, 0.127], ["O", "4i", 0.3643, 0, 0.5959], ["O", "8j", 0.0513, 0.2417, 0.8908], ["O", "8j", 0.1037, 0.2679, 0.6308]], "relaxed_in": "r²SCAN", "starting_structure": "a calculated one from the Alexandria database"}, "ground_state": {"method": "r²SCAN", "program": "dft", "energy_above_hull_meV_per_atom": 37, "magnetic_order": "antiferromagnetic"}, "notes_on_the_results": {"notes": ["Every transition is moved up by 2.36 eV, which makes the least direct gap 3.56 eV, as in HSE06. The band gap in HSE06 is 3.53 eV, and without phonons nothing is absorbed between the two.", "The transition across r²SCAN's least direct gap, at a point near k = (0, 0.2, 0), is weak: its Kane energy 2|p|²/m is 0.02 eV, as a mean over polarisations. No transition at that point up to 3.0 eV higher has a mean Kane energy of 1 eV.", "Some polarisation reaches 1 per μm at 3.56 eV, and at 3.64 eV all of them do, a spread of 0.08 eV. The first polarisation lies along b and the last at 49° from c, 90° apart.", "Up to 11 eV, the mean ε₂, smoothed by 0.1 eV, has peaks of 4.1 at 4.2 eV, 2.0 at 5.4 eV and 6.8 at 7.2 eV.", "The shift exceeds the gap that it corrects, so the strength of the absorption near the edge is uncertain. Where that absorption is strong, the index is uncertain too, even at long wavelengths. In a magnet one shift for all transitions is crude, and those within an ion's own shell, which colour many such crystals, are missing. If p, d or f levels of W form a band edge, spin–orbit coupling mixes them, which can brighten a weak or forbidden transition, though not one that parity forbids, and can shrink the spread between polarisations.", "The remaining notes are on the crystal's structure and ground state.", "The crystal's relaxation began in space group R-3m with 20 atoms in the primitive cell, and didn't keep that symmetry.", "Another structure of this formula, one from the Materials Project in space group I4/mmm, lies 25 meV per atom below the crystal.", "Against the structure on which the magnetic orders were first compared, the lowest one's relaxation strains the crystal by up to 3.2% and shifts atoms by up to 0.26 Å.", "Without a U, the gap in r²SCAN of a compound with moments on an open d shell can be several times too narrow."]}, "run_times": {"this_property": ["HSE06 single point with band energies (20 atoms, 24 k-points, bands at 7 k-points, spin-polarised): 57 s on 16 vCPUs (AMD EPYC).", "r²SCAN single point with independent-particle optics (20 atoms, 160 k-points, 40-point k-mesh for the optics, 179 bands, k·p interpolation between the k-points, spin-polarised): 81 s on 16 vCPUs (AMD EPYC).", "r²SCAN single point with independent-particle optics (20 atoms, 160 k-points, 1 k-point for the optics, 56 empty bands, spin-polarised): 81 s on 16 vCPUs (AMD EPYC).", "Together these used 58 vCPU-minutes."]}}